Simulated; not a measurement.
{"formula": "YPdGe2", "space_group": "R-3m", "property": "optical response and colour of a metal", "method": {"name": "r²SCAN", "program": "dft", "known_error": "In our tests on 21 metals, its reflectance near 633 nm missed the measured one by 4 percentage points in the median, but by 19 to 28 in copper, TiN and AuAl₂, and in an earlier test by 38 in VN."}, "notes": ["The spectrum is that of independent particles, without local fields or spin–orbit coupling. The free electrons' damping isn't calculated, but taken as 0.1 eV. The transitions between bands are smeared by 0.1 eV, and their lifetimes, which would smooth peaks and dips, are left out.", "A reflectance is a flat surface's at normal incidence, and the colour is that of its mirror reflection in daylight. They and ε are means over polarisations. The film is free-standing and has that mean ε, and the sunlight is AM1.5G. The sphere is far smaller than the wavelength, and a value for a range is a mean over photon energy.", "The lowest plasmon is taken as the first energy at which ε₁ rises through zero with an ε₂ under 2, or under 5 if that zero is sharp. The strongest peak of energy loss can lie far higher. Over 8 eV ε₁ often grazes zero, so the plasmon can be many eV wide, and another zero could have counted. Its energy hasn't been tested against measurement."], "caution": "The crystal's structure or ground state is in some doubt; see the notes after the results.", "values": {"unscreened_plasma_energy_of_free_electrons_eV": 4.45, "least_unscreened_plasma_energy_over_polarisations_eV": 4.37, "polarisation_of_plasmon_and_onset": "none, as they are those of the mean ε", "lowest_plasmon_eV": 16.34, "interband_onset_eV": null, "reflectance_percent": {"450 nm": 47, "550 nm": 49, "633 nm": 50, "650 nm": 49}, "permittivity_at_633_nm": {"ε1": 4.0, "ε2": 19}, "interband_ε2": {"0.5 eV": 29, "0.75 eV": 22, "1 eV": 22, "1.25 eV": 21, "1.5 eV": 18, "2 eV": 19, "3 eV": 15, "5 eV": 8.2}, "colour_CIELAB": {"L*": 75, "a*": 1, "b*": 1, "C*": 2}, "sunlight_absorbed_by_an_opaque_piece_percent": 47, "daylight_through_a_10_nm_film_percent": 26, "width_of_hyperbolic_range_eV": 0.0, "absorption_of_a_small_sphere_in_water_um2_per_um3": {"400 to 700 nm": 14, "700 to 1350 nm": 6.8}, "mean_interband_ε2_from_800_to_2500_nm": 22}, "structure": {"cell": {"a": 4.167, "c": 15.346}, "sites": [["Y", "3a", 0, 0, 0], ["Pd", "3b", 0, 0, 0.5], ["Ge", "6c", 0, 0, 0.223]], "relaxed_in": "r²SCAN", "starting_structure": "a calculated one from the Alexandria database"}, "ground_state": {"method": "r²SCAN", "program": "dft", "energy_above_hull_meV_per_atom": 60, "magnetic_order": "none"}, "notes_on_the_results": {"notes": ["The free electrons' plasma energy is 4.45 eV (4.4 across c and 4.6 along c). The mean ε₁ first rises through zero at 1.12 eV, but with an ε₂ of 23 that is too damped to count as a plasmon. The lowest zero that is sharp, or has little loss, is the plasmon at 16.34 eV.", "The mean ε₂ of the transitions between bands is already over 1 at 0.3 eV, the lowest energy that is looked at, so no onset is given. A clear window, in which it stays under 1 just above the plasmon, is looked for only where the plasmon lies under 5 eV.", "At 633 nm, depending on the polarisation, it reflects 52% across c and 44% along c, a contrast of 8 points.", "The absorption of a small sphere of it in water has no strong, clear peak between 0.5 and 5 eV, but rises to 64 μm² per μm³ by 5 eV. The sphere's plasmon needs ε₁ near −3.5 and a small ε₂.", "From 3.13 eV to 3.86 eV, ε₁ is negative for one polarisation and positive for another, and that is the widest of several such stretches. But to count as hyperbolic it has to be larger in size than ε₂ in both, and no such range is 0.05 eV wide. Within that stretch it comes nearest at 3.60 eV, where ε is 1.9 + 14i across c and −1.5 + 12i along c.", "The remaining notes are on the crystal's structure and ground state.", "Another structure of this formula, one from the Materials Project in space group Immm, lies 53 meV per atom below the crystal."]}, "run_times": {"this_property": ["r²SCAN single point with independent-particle optics (4 atoms, 864 k-points, 62 bands, k·p interpolation between the k-points): 54 s on 4 vCPUs (Intel Xeon)."]}}